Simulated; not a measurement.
{"formula": "MgWO4", "space_group": "P2/c", "property": "effective masses", "method": {"name": "r²SCAN without spin–orbit coupling or phonons, as the bare bands' conductivity masses, averaged over each edge's carriers at 300 K", "program": "The DFT code and BoltzTraP2 26.3.1"}, "notes": ["A carrier's mass is the harmonic mean over directions.", "The distance to the next band is the least at one k-point, among the states within 0.1 eV of the edge.", "Coordinates of k are in the reciprocal axes of the conventional cell.", "The remaining notes are on the crystal's structure and ground state.", "In a wide-gap oxide of Ti, V, Nb, Ta, Mo or W, the gap in r²SCAN is typically 0 to 15% below the measured edge of absorption, by our tests."], "caution": "Some of these results are doubtful; see the notes after them.", "structure": {"cell": {"a": 4.685, "b": 5.687, "c": 4.923, "beta": 90.5}, "sites": [["Mg", "2e", 0, 0.1712, 0.25], ["W", "2f", 0.5, 0.6827, 0.25], ["O", "4g", 0.243, 0.1229, 0.5995], ["O", "4g", 0.284, 0.3925, 0.0634]], "relaxed_in": "r²SCAN", "starting_structure": "a measured one from the Crystallography Open Database"}, "values": {"electron_mass_mₑ": 2.8, "electron_masses_by_direction_mₑ": {"along b": 1.9, "at 11° from c": 2.8, "at 11° from the normal to the bc plane": 5.8}, "electron_density_of_states_mass_mₑ": 2.8, "effective_density_of_conduction_states_at_300_K_per_cm3": 1.2e+20, "conduction_bottom_at": "zone-boundary point k = (0, 0.5, 0)", "distance_to_the_next_conduction_band_eV": 0.32, "hole_mass_mₑ": 3.4, "hole_masses_by_direction_mₑ": {"at 13° from the normal to the ab plane": 2.3, "along b": 4.5, "at 13° from a": 4.8}, "hole_density_of_states_mass_mₑ": 7.3, "effective_density_of_valence_states_at_300_K_per_cm3": 4.9e+20, "valence_top_at": "zone-boundary point k = (0.5, 0, 0)", "distance_to_the_next_valence_band_eV": 0.0}, "ground_state": {"method": "r²SCAN", "program": "dft", "energy_above_hull_meV_per_atom": 0, "magnetic_order": "none"}, "notes_on_the_results": {"notes": ["HSE06 puts the valence top near k = (0.31, 0, −0.3), so the holes' masses may differ from these.", "The remaining notes are on the crystal's structure and ground state.", "Only estimates put some other structures of this formula higher, so one may still be lower. They rest partly on a stored DFT result in the DFT code's r²SCAN, and partly on a structure that a learned potential relaxed, and DFT didn't."], "on_the_method": {"known_error": "We have no test on bands as narrow as its holes', whose masses depend strongly on the functional, and whose real carriers often hop as small polarons, while in our tests the electrons' masses of 12 semiconductors were 8% off HSE06's."}}, "run_times": {"this_property": ["r²SCAN single point with band energies (12 atoms, 72 k-points, bands at 126 k-points): 18 s on 4 vCPUs (Intel Xeon).", "r²SCAN single point with band energies, 4 runs (12 atoms, 72 k-points): from 8 s (bands at 261 k-points) to 10 s (bands at 320 k-points) on 16 vCPUs, summing to 35 s.", "BoltzTraP2, band interpolation and Boltzmann transport (12 atoms, 7 bands, 644 irreducible k-points): 10 s on 4 vCPUs (AMD EPYC).", "Together these used 11 vCPU-minutes."]}}